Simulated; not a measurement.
{"material": "rutile TiO₂ with 3 B for Ti and 1 interstitial B in 16 formula units, in the lowest arrangement found, stress-free", "wanted": "its permittivity, soft modes and gap, as a capacitor's dielectric", "series": ["rutile TiO₂ with 3 M for Ti and 1 interstitial M in 16 formula units, in the lowest arrangement found, stress-free: M changes", "rutile TiO₂ with n times 3 B for Ti and 1 interstitial B, in the lowest arrangement found, stress-free: the share changes"], "method": "Plane-wave PAW DFT in VASP 6.6.1 (a patched build, r10 and r13), at 0 K and without spin, in a neutral periodic cell, Ti₁₃B₄O₃₂. It has a cutoff of 600 eV, mostly the GW potentials, a correction for Pulay stress, and 8 k-points, moved a quarter of a step off Γ. The learned potential PET-MAD relaxed all 147 distinct arrangements of the added and missing atoms. It then searched for distortions from 222 shaken starts, and PBEsol relaxed its lowest 5 minima and went on from the lowest. The arrangements had two searches, of which the second and longer favoured symmetric ones, and replaced the first only if PBEsol put it 3 meV per formula unit lower. As the cell repeats, its added B atoms form endless rows of sites under 4.7 Å apart, with the arrangement that is lowest in r²SCAN+rVV10 and PBEsol. Each functional relaxed the atoms and the lattice itself, and went on downhill wherever a vibration at Γ was unstable, alone or with a strain, whose stiffness was taken from the learned potential. So only distortions with this cell's period were tried. PBEsol had put another form of the rutile cell, with 0.8% less volume, within 1 meV per formula unit of its own, so r²SCAN+rVV10 and the LDA then relaxed it too. Since the functionals then had different forms of the rutile cell, r²SCAN+rVV10, PBEsol and the LDA each relaxed another functional's form too. That gave no minimum of this phase over 0.5 meV per formula unit below the one that each functional already had, which may be such a form itself. Each functional's values are for the lowest minimum of this phase that it reached, to within 0.5 meV per formula unit, and any force constants that it takes from PBEsol are for PBEsol's own relaxation of that form or of its start. Force constants are by central differences: along all 144 directions in PBEsol, and along the soft and polar ones (15 in r²SCAN+rVV10 and 15 in the LDA) in the others, with PBEsol's between the rest. Optical permittivities and Born charges are by perturbation theory, which VASP doesn't have for meta-GGAs. So each permittivity that is labelled r²SCAN+rVV10 has that functional's structure and forces, but PBEsol's optical part and Born charges on that structure. For fields of 1 MV/cm, the atoms are relaxed at fixed strain under the field's forces on their zero-field Born charges, with the symmetry that the field leaves. Gaps are on a finer mesh through Γ. A hybrid's is for the r²SCAN+rVV10 structure, as PBEsol's gap there plus the hybrid's change from it on a coarse mesh. The dielectric-dependent hybrid is PBE0 with its share of exact exchange set to 1 over PBEsol's mean optical permittivity there.", "definitions": "Permittivities are relative and at fixed strain, for one domain with classical ions at 0 K, and have no part from moving walls, hopping defects or carriers. a, b and c are the conventional axes of the ideal rutile structure, as this cell deforms them. Where it shears them, values along a, b and c are along the three perpendicular directions that lie nearest to them. A mean is a third of the trace. A numerical range is for every force constant being 0.1 eV/Å² stiffer or softer, and a permittivity is given as over a value where a direction that carries a dipole is too flat to resolve. The permittivity between two fields is the change in electric displacement over the change in field, each applied to the relaxed cell. An axis's soft mode is the lowest transverse vibration that gives at least a tenth of the ions' permittivity along it, or else the one that gives most. Where several give about a tenth, a slight change in the forces can change which that is. A negative frequency is an imaginary one. A polar distortion is one that allows a polarisation which the ions on their ideal sites wouldn't, and may be only a dopant's off-centring. Shifts are from the nearest ideal sites, less the anions' mean shift. Their polarisation has no part from the electrons, and includes that of the atoms that move around a dopant or vacancy, which isn't ferroelectricity. Space groups hold within 0.012 Å, and coordinations are Hoppe's effective ones. A cell's framework is the bonds of the cations on Ti's sites, up to 1.3 times each one's mean length. The cell counts as its phase while it keeps most of the ideal framework's bonds, gains few others, and keeps roughly its shape, so it may be tilted, distorted, or rebuilt around a dopant.", "known_errors": ["Against measurements, where the first method is judged by marks that were set beforehand. In these checks alone, a cell with any polar distortion counts as having a 1/ε of 0, since none of the measured crystals is ferroelectric.", "1/ε of rutile, anatase, SnO₂ and GeO₂ at room temperature, in r²SCAN+rVV10, PBEsol and the LDA: 7 values are off by a mean 27%, 31% and 21%, or with signs −23%, −31% and −19% (mark 20%). That misses.", "1/ε of rutile, titanates and BaZrO₃ under 50 K, in r²SCAN+rVV10, PBEsol and the LDA: 6 values are off by a mean 32%, 49% and 31%, or with signs −27%, −49% and −2.7% (mark 20%). That misses.", "1/ε between undoped oxides or their axes, in r²SCAN+rVV10, PBEsol and the LDA: 20 changes are off by 23%, 24% and 26% of their mean size (mark 50%); the sign is right in 20, 20 and 20 of 20 (mark 80%). That passes. Scored again afterwards, with each polar cell's own permittivity: 20 changes are off by 24%, 26% and 26% of their mean size; the sign is right in 20, 19 and 20 of 20.", "1/ε with doping or alloying, in rutile, perovskites and MgO, where Al in rutile has only a sign, in r²SCAN+rVV10, PBEsol and the LDA: 7 changes are off by 132%, 122% and 136% of their mean size (mark 50%); the sign is right in 8, 5 and 7 of 10 (mark 80%). That misses. Scored again afterwards, with each polar cell's own permittivity: 7 changes are off by 62%, 72% and 63% of their mean size; the sign is right in 8, 6 and 7 of 10.", "SrTiO₃'s permittivity between ±1 MV/cm at room temperature, from a fit that is probably extrapolated, and which of two directions in rutile a field lowers more, in r²SCAN+rVV10, PBEsol and the LDA: 1 value is off by 39%, 54% and 17%, or with signs 39%, 54% and 17% (mark 30%); the sign is right in 1, 1 and 1 of 1 (mark 100%). That misses.", "Undoped oxides' soft modes at room temperature, in r²SCAN+rVV10, PBEsol and the LDA: 11 values are off by a mean 17%, 27% and 15%, or with signs −14%, −27% and −9% (mark 15%). That misses.", "Undoped oxides' lattice constants at room temperature, in r²SCAN+rVV10, PBEsol and the LDA: 12 values are off by a mean 0.2%, 0.3% and 1.2%, or with signs −0.2%, −0.3% and −1.2% (mark 0.5%). That passes.", "Undoped oxides' optical permittivity, which for the first method is PBEsol's on its structure, in r²SCAN+rVV10, PBEsol and the LDA: 7 values are off by a mean 15%, 16% and 15%, or with signs 15%, 16% and 15% (mark 10%). That misses.", "Undoped oxides' gaps, mostly optical ones, in HSE06, the dielectric-dependent hybrid, r²SCAN+rVV10, PBEsol and the LDA: 18 values are off by a mean 8%, 6%, 29%, 42% and 40%, or with signs −2.6%, 3.0%, −29%, −42% and −40% (mark 10%); 11 changes are off by 38%, 20%, 38%, 48% and 43% of their mean size (mark 50%); the sign is right in 10, 11, 10, 9 and 10 of 11 (mark 80%). That passes.", "Undoped rutile TiO₂ is much too soft here. Its permittivity in r²SCAN+rVV10 is about 270 along a and 440 along c, against a measured 90 and 167 at room temperature, and 115 and 251 at 4 K (Samara and Peercy). So it probably turns polar too readily with strain or dopants. In PBEsol even the stress-free crystal distorts, by its vibration at (½, ½, ¼), which the real one doesn't.", "A ferroelectric cell's permittivity is that of one frozen domain. So a dopant or strain that makes it more polar can lower it here, and yet raise it at room temperature, by bringing the Curie point nearer. No such permittivity has a check against measurements.", "A finer k-mesh moved a soft mode's force constant by up to 0.1 eV/Å² in rutile, anatase and SrTiO₃, which is about 3% of a permittivity of 100, and 30% of one of 1,000. Equivalent axes can differ by as much. Four cases were repeated whole on finer meshes, which moved their gaps by under 1%.", "In the first 63 repeats in Quantum ESPRESSO, with other potentials, PBEsol's 1/ε differed by a median 3%. Soft crystals differed more: KTaO₃'s permittivity was about 330 here and 2,500 there, and BaO's 109 and 75.", "A doped cell is one arrangement, and not an average over them. So the arrangement, and the cell's shape, can decide the sign of a change, and of a trend with the share.", "The learned potential slightly favours polar forms. Of the first 135 cells that were searched again from another seed, two ended lower, by 1 and 4 meV per formula unit. "], "doubts": ["Some of these results are doubtful; see the notes after them."], "static_permittivity_along_a_b_c": {"r²SCAN+rVV10": [69.5, 66.8, 54.9], "PBEsol": [85.8, 84.7, 62.3], "LDA": [59.4, 68.3, 73.8]}, "mean_static_permittivity": {"r²SCAN+rVV10": 63.7, "PBEsol": 77.6, "LDA": 67.2}, "principal_static_permittivities": {"r²SCAN+rVV10": [44.6, 50.9, 95.7], "PBEsol": [49.2, 56.5, 127], "LDA": [56.4, 71.3, 73.8]}, "optical_permittivity_along_a_b_c": {"PBEsol on the r²SCAN+rVV10 structure": [6.25, 6.13, 6.81], "PBEsol": [6.2, 6.1, 6.77], "LDA": [6.12, 6.65, 6.98]}, "along each form's most polarisable axis (a in r²SCAN+rVV10 and PBEsol, by PBEsol's values; c in the LDA)": {"static_permittivity's_numerical_range": {"r²SCAN+rVV10": [65.6, 74.5], "PBEsol": [78.2, 96.8], "LDA": [72.0, 75.7]}, "permittivity_between_fields_of_±1_MV_per_cm": {"r²SCAN+rVV10": 65.3, "PBEsol": 73.4, "LDA": 73.0}, "polarisation_gained_in_each_field_uC_per_cm2": {"r²SCAN+rVV10": [5.79, 5.6], "PBEsol": [6.39, 6.43], "LDA": [6.32, 6.44]}, "energy_stored_in_each_field_J_per_cm3": {"r²SCAN+rVV10": [2.77, 2.69], "PBEsol": [2.91, 3.01], "LDA": [3.12, 3.22]}}, "soft_mode_along_a_b_c_per_cm": {"r²SCAN+rVV10": [69, 69, 187], "PBEsol": [57, 57, 143], "LDA": [65, 124, 118]}, "its_share_of_the_ions'_permittivity": {"r²SCAN+rVV10": [0.4, 0.37, 0.07], "PBEsol": [0.49, 0.47, 0.07], "LDA": [0.33, 0.14, 0.14]}, "the_cell's_lowest_and_highest_optical_vibration_per_cm": {"PBEsol": [57, 1258]}, "gap_eV": {"r²SCAN+rVV10": 2.38, "PBEsol": 2.02, "LDA": 1.9, "HSE06": 3.58, "dielectric-dependent hybrid": 3.44}, "dielectric-dependent_hybrid's_share_of_exact_exchange": 0.156, "space_group": {"r²SCAN+rVV10": "P1, whose arrangement is itself polar", "PBEsol": "P1, whose arrangement is itself polar", "LDA": "C2, whose arrangement is itself polar"}, "a_b_c_A": {"r²SCAN+rVV10": [4.669, 4.604, 2.866], "PBEsol": [4.677, 4.617, 2.862], "LDA": [4.542, 4.598, 2.857]}, "angles_deg": {"r²SCAN+rVV10": [90.2, 89.8, 90.3], "PBEsol": [90.2, 89.8, 90.3], "LDA": [90.0, 90.0, 90.0]}, "volume_per_formula_unit_A3": {"r²SCAN+rVV10": 30.8, "PBEsol": 30.9, "LDA": 29.84}, "mean_polar_shift_of_Ti_along_a_b_c_A": {"r²SCAN+rVV10": [0.032, -0.069, -0.029], "PBEsol": [0.034, -0.071, -0.029], "LDA": [0.0, 0.0, -0.044]}, "polarisation_of_the_ions'_shifts_by_formal_charges_uC_per_cm2": {"r²SCAN+rVV10": 18.1, "PBEsol": 18.7, "LDA": 8.0}, "what_explains_them_in_r²SCAN+rVV10": {"by_element": {"Ti": {"mean_bond_A": 1.934, "shortest_bond_A": 1.754, "coordination": 5.4, "largest_shift_A": 0.34, "mean_PBEsol_born_charge_along_a_b_c_e": [5.84, 5.69, 6.34]}, "B": {"mean_bond_A": 1.409, "shortest_bond_A": 1.355, "coordination": 3.2, "largest_shift_A": 1.14, "mean_PBEsol_born_charge_along_a_b_c_e": [2.64, 2.36, 3.8]}, "O": {"largest_shift_A": 0.5, "mean_PBEsol_born_charge_along_a_b_c_e": [-2.7, -2.61, -3.05]}}, "framework's_bonds": {"ideal": 96, "lost": 9, "new": 0}, "valence_edge": {"over_the_mean_potential_at_the_oxygen_cores_eV": 122.63, "elements'_shares": {"O": 0.97}}, "conduction_edge": {"over_the_mean_potential_at_the_oxygen_cores_eV": 125.01, "elements'_shares": {"Ti": 0.91, "O": 0.08}}}, "changes": {"from": "rutile TiO₂, stress-free", "1000 over the mean static permittivity": {"r²SCAN+rVV10": 12.6, "PBEsol": 10.8, "LDA": 10.8, "methods_agree_on_the_sign": "yes"}, "the permittivity between fields of ±1 MV/cm along the most polarisable axis": {"r²SCAN+rVV10": -238.7, "PBEsol": -341.6, "LDA": -199.0, "methods_agree_on_the_sign": "yes"}, "the gap, in eV": {"r²SCAN+rVV10": 0.17, "PBEsol": 0.15, "LDA": 0.06, "HSE06": 0.18, "dielectric-dependent hybrid": 0.44, "methods_agree_on_the_sign": "yes"}}, "r²SCAN+rVV10_structure": {"cell_A": [[4.666, 4.58, 5.731], [4.646, 4.602, -5.733], [-4.692, 4.628, -5.748]], "fractional_positions": {"Ti": "0.1300 0.3722 0.0181; 0.9916 0.0137 0.9763; 0.3687 0.1279 0.9732; 0.1198 0.8957 0.4705; 0.9674 0.5374 0.4791; 0.3625 0.6405 0.4741; 0.2507 0.2619 0.4976; 0.6293 0.3675 0.5039; 0.5169 0.9920 0.4885; 0.8876 0.1359 0.4986; 0.2694 0.7259 0.0099; 0.8657 0.6425 0.0129; 0.7444 0.2699 0.0145", "B": "0.5120 0.8764 0.8790; 0.3752 0.5136 0.8630; 0.7721 0.6187 0.6570; 0.7189 0.9318 0.2904", "O": "0.1209 0.0862 0.5204; 0.2310 0.2858 0.6942; 0.4804 0.0201 0.7019; 0.0184 0.4730 0.3093; 0.1161 0.5896 0.0173; 0.2923 0.2150 0.3127; 0.1738 0.1511 0.0059; 0.3374 0.3710 0.9700; 0.6368 0.0820 0.0770; 0.0439 0.9719 0.8045; 0.2830 0.6915 0.8035; 0.1469 0.6608 0.4873; 0.3580 0.8494 0.4983; 0.4977 0.4734 0.8110; 0.2459 0.7826 0.1983; 0.4016 0.4036 0.5014; 0.6249 0.5809 0.5532; 0.7754 0.2232 0.8112; 0.4852 0.5356 0.2270; 0.6642 0.1444 0.5088; 0.8546 0.3531 0.5121; 0.7615 0.2866 0.2164; 0.9885 0.0396 0.1941; 0.7374 0.7509 0.7011; 0.9483 0.5324 0.7048; 0.5512 0.9699 0.3021; 0.4103 0.9104 0.9561; 0.7777 0.7519 0.3170; 0.6354 0.7036 0.9713; 0.8858 0.8444 0.0060; 0.9040 0.4094 0.9999; 0.8794 0.9332 0.4491"}}, "notes_on_the_results": {"doubts": ["The rutile cell ends in another form in the LDA than in r²SCAN+rVV10 and PBEsol, so their values are for different structures, in which some distances differ by about 0.8 Å or more, even at one volume.", "The rutile cell is partly rebuilt, since in the LDA its framework has 1 bond that the ideal phase lacks.", "The functionals differ more than twofold on the polarisation of its ions' shifts, so their static permittivities are for different states.", "In r²SCAN+rVV10 and PBEsol the cell is polar, so its permittivity may be a frozen ferroelectric's, and far from that at room temperature."]}, "run_times": ["a search with the learned potential PET-MAD, 2 runs (49 atoms): 494 to 671 s each on 16 vCPUs (AMD EPYC).", "a search with the learned potential PET-MAD, 2 runs (49 atoms): 658 to 683 s each on 32 vCPUs (AMD EPYC).", "PBEsol relaxation in VASP, 14 runs (49 atoms): 187 to 751 s each on 32 vCPUs (AMD EPYC, Intel Xeon).", "PBEsol forces on displaced atoms in VASP, 49 runs (49 atoms): 893 to 2,606 s each on 32 vCPUs (AMD EPYC, Intel Xeon).", "r²SCAN+rVV10 relaxation in VASP, 5 runs (49 atoms): 1,071 to 1,698 s each on 32 vCPUs (AMD EPYC, Intel Xeon).", "PBEsol permittivity and Born charges by perturbation theory in VASP, 4 runs (49 atoms): 1,574 to 3,451 s each on 32 vCPUs (AMD EPYC, Intel Xeon).", "r²SCAN+rVV10 forces on displaced atoms in VASP, 16 runs (49 atoms): 979 to 1,796 s each on 32 vCPUs (AMD EPYC, Intel Xeon).", "LDA relaxation in VASP, 5 runs (49 atoms): 255 to 746 s each on 32 vCPUs (AMD EPYC, Intel Xeon).", "LDA forces on displaced atoms in VASP, 16 runs (49 atoms): 218 to 2,111 s each on 32 vCPUs (AMD EPYC, Intel Xeon).", "r²SCAN+rVV10 relaxation under constant forces in VASP, 4 runs (49 atoms): 1,450 to 2,684 s each on 32 vCPUs (AMD EPYC).", "r²SCAN+rVV10 levels on a fine mesh in VASP (49 atoms): 1,907 s on 32 vCPUs (AMD EPYC).", "PBEsol relaxation under constant forces in VASP, 2 runs (49 atoms): 690 to 911 s each on 32 vCPUs (AMD EPYC).", "PBEsol levels on a fine mesh in VASP, 3 runs (49 atoms): 677 to 1,016 s each on 32 vCPUs (AMD EPYC).", "LDA permittivity and Born charges by perturbation theory in VASP (49 atoms): 1,841 s on 32 vCPUs (AMD EPYC).", "LDA relaxation under constant forces in VASP, 2 runs (49 atoms): 640 to 712 s each on 32 vCPUs (AMD EPYC, Intel Xeon).", "LDA levels on a fine mesh in VASP (49 atoms): 427 s on 32 vCPUs (Intel Xeon).", "HSE06 single point in VASP, 2 runs (49 atoms): 1,266 to 1,866 s each on 32 vCPUs (AMD EPYC, Intel Xeon).", "dielectric-dependent hybrid single point in VASP (49 atoms): 1,329 s on 32 vCPUs (Intel Xeon)."]}